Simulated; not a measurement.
{"series": "The ions of MoCl2L (L neutral), in the gas", "what_changes": "the ligand L", "about": "These values are gathered from the members' own records, and the series may have further members that aren't given here. A pair of members is compared in the methods that have both. The methods disagree on it if two put it in opposite orders, each by more than any stated margin, and it's otherwise too close to tell if one is within that margin. Signs are counted likewise. A percentage is null where the mean size is within the margin. Agreement between methods doesn't show that they're right.", "quantities": [{"quantity": "the vertical ionisation energy, in eV", "methods_and_checks": ["Single points in PySCF, in a triple-zeta basis with diffuse functions (quadruple zeta for CCSD(T)), on ωB97X-D3(BJ) structures, with a shared spin–orbit shift and, unless the value is vertical, zero-point energy. A member may never have been made. The check that follows covers only the members that are marked as within it. On 24 measured vertical ionisation energies of transition metals' compounds (d⁰ and d¹⁰ halides and oxides, metallocenes and two carbonyls), ωB97M-V is off by a mean of 0.22 eV (2.3%), which passes the limit of 5% that was set beforehand, as do its trends."], "members": [{"member": "MoCl2(CO) (L = CO, carbonyl)", "note": "The methods disagree on the spin of MoCl2(CO): the triplet is lower in B2GP-PLYP-D3(BJ), by up to 0.05 eV. The relaxed MoCl2(CO) is taken as the quintet in every method.", "ωB97M-V": 8.76, "PBE0-D3(BJ)": 8.73, "r²SCAN-D4": 8.57, "B2GP-PLYP-D3(BJ)": 8.61, "CCSD(T)": 8.64}, {"member": "MoCl2(PMe3) (L = PMe3, trimethylphosphine)", "ωB97M-V": 7.39, "PBE0-D3(BJ)": 7.29, "r²SCAN-D4": 7.13, "B2GP-PLYP-D3(BJ)": 7.26, "CCSD(T)": 7.35}, {"member": "MoCl2(NCMe) (L = NCMe, acetonitrile)", "note": "MoCl2(NCMe) has 1 further Mo–C contact at a bonding distance (1.98 Å).", "ωB97M-V": 8.49, "PBE0-D3(BJ)": 8.46, "r²SCAN-D4": 8.26, "B2GP-PLYP-D3(BJ)": 8.4, "CCSD(T)": 8.47}], "agreement": {"margin": 0.05, "all methods": {"on_each_member's_sign": {"agree": 3, "disagree": 0}, "on_each_pair's_order": {"agree": 3, "disagree": 0}}, "PBE0-D3(BJ) against ωB97M-V": {"on_each_member's_sign": {"agree": 3, "disagree": 0}, "on_each_pair's_order": {"agree": 3, "disagree": 0}, "mean_difference": -0.0533, "mean_absolute_difference_as_percent_of_the_mean_size": 0.6, "mean_absolute_difference_in_changes_between_members_as_percent_of_their_mean_size": 5.1}, "r²SCAN-D4 against ωB97M-V": {"on_each_member's_sign": {"agree": 3, "disagree": 0}, "on_each_pair's_order": {"agree": 3, "disagree": 0}, "mean_difference": -0.227, "mean_absolute_difference_as_percent_of_the_mean_size": 2.8, "mean_absolute_difference_in_changes_between_members_as_percent_of_their_mean_size": 5.1}, "B2GP-PLYP-D3(BJ) against ωB97M-V": {"on_each_member's_sign": {"agree": 3, "disagree": 0}, "on_each_pair's_order": {"agree": 3, "disagree": 0}, "mean_difference": -0.123, "mean_absolute_difference_as_percent_of_the_mean_size": 1.5, "mean_absolute_difference_in_changes_between_members_as_percent_of_their_mean_size": 4.4}, "CCSD(T) against ωB97M-V": {"on_each_member's_sign": {"agree": 3, "disagree": 0}, "on_each_pair's_order": {"agree": 3, "disagree": 0}, "mean_difference": -0.06, "mean_absolute_difference_as_percent_of_the_mean_size": 0.7, "mean_absolute_difference_in_changes_between_members_as_percent_of_their_mean_size": 7.3}}}, {"quantity": "the adiabatic ionisation energy, in eV", "methods_and_checks": ["Single points in PySCF, in a triple-zeta basis with diffuse functions (quadruple zeta for CCSD(T)), on ωB97X-D3(BJ) structures, with a shared spin–orbit shift and, unless the value is vertical, zero-point energy. A member may never have been made. Each ion has the lowest form that any start reached. Other isomers weren't searched for, and may lie lower. The check that follows covers only the members that are marked as within it. On 23 measured adiabatic ionisation energies of transition metals' compounds (small oxides, carbonyls, Cp compounds and three monofluorides), ωB97M-V is off by a mean of 0.22 eV (2.9%), which passes the limit of 5% that was set beforehand, as do its trends."], "members": [{"member": "MoCl2(CO) (L = CO, carbonyl)", "note": "The methods disagree on the spin of MoCl2(CO): the triplet is lower in B2GP-PLYP-D3(BJ), by up to 0.05 eV. The relaxed MoCl2(CO) is taken as the quintet in every method.", "ωB97M-V": 8.17, "PBE0-D3(BJ)": 8.19, "r²SCAN-D4": 8.14, "B2GP-PLYP-D3(BJ)": 8.08, "CCSD(T)": 8.17}, {"member": "MoCl2(PMe3) (L = PMe3, trimethylphosphine)", "ωB97M-V": 6.9, "PBE0-D3(BJ)": 6.78, "r²SCAN-D4": 6.66, "B2GP-PLYP-D3(BJ)": 6.76, "CCSD(T)": 6.93}, {"member": "MoCl2(NCMe) (L = NCMe, acetonitrile)", "note": "MoCl2(NCMe) has 1 further Mo–C contact at a bonding distance (1.98 Å). MoCl2(NCMe)⁺ has 1 stretched or broken Mo–C bond (3.23 Å). So this value isn't comparable with an intact ion's.", "ωB97M-V": 7.39, "PBE0-D3(BJ)": 7.49, "r²SCAN-D4": 7.55, "B2GP-PLYP-D3(BJ)": 7.54, "CCSD(T)": 7.57}], "agreement": {"margin": 0.05, "all methods": {"on_each_member's_sign": {"agree": 3, "disagree": 0}, "on_each_pair's_order": {"agree": 3, "disagree": 0}}, "PBE0-D3(BJ) against ωB97M-V": {"on_each_member's_sign": {"agree": 3, "disagree": 0}, "on_each_pair's_order": {"agree": 3, "disagree": 0}, "mean_difference": 0.0, "mean_absolute_difference_as_percent_of_the_mean_size": 1.1, "mean_absolute_difference_in_changes_between_members_as_percent_of_their_mean_size": 17.3}, "r²SCAN-D4 against ωB97M-V": {"on_each_member's_sign": {"agree": 3, "disagree": 0}, "on_each_pair's_order": {"agree": 3, "disagree": 0}, "mean_difference": -0.0367, "mean_absolute_difference_as_percent_of_the_mean_size": 1.9, "mean_absolute_difference_in_changes_between_members_as_percent_of_their_mean_size": 31.5}, "B2GP-PLYP-D3(BJ) against ωB97M-V": {"on_each_member's_sign": {"agree": 3, "disagree": 0}, "on_each_pair's_order": {"agree": 3, "disagree": 0}, "mean_difference": -0.0267, "mean_absolute_difference_as_percent_of_the_mean_size": 1.7, "mean_absolute_difference_in_changes_between_members_as_percent_of_their_mean_size": 22.8}, "CCSD(T) against ωB97M-V": {"on_each_member's_sign": {"agree": 3, "disagree": 0}, "on_each_pair's_order": {"agree": 3, "disagree": 0}, "mean_difference": 0.07, "mean_absolute_difference_as_percent_of_the_mean_size": 0.9, "mean_absolute_difference_in_changes_between_members_as_percent_of_their_mean_size": 14.2}}}, {"quantity": "the adiabatic electron affinity, in eV", "methods_and_checks": ["Single points in PySCF, in a triple-zeta basis with diffuse functions (quadruple zeta for CCSD(T)), on ωB97X-D3(BJ) structures, with a shared spin–orbit shift and, unless the value is vertical, zero-point energy. A member may never have been made. Each ion has the lowest form that any start reached. Other isomers weren't searched for, and may lie lower. The check that follows covers only the members that are marked as within it. On 36 measured adiabatic electron affinities of transition metals' compounds (mostly oxides and carbonyls, with only two halides), ωB97M-V is off by a mean of 0.20 eV (9.8%), which passes the limit of 12% that was set beforehand, as do its trends."], "members": [{"member": "MoCl2(CO) (L = CO, carbonyl)", "note": "The methods disagree on the spin of MoCl2(CO): the triplet is lower in B2GP-PLYP-D3(BJ), by up to 0.05 eV. The relaxed MoCl2(CO) is taken as the quintet in every method.", "ωB97M-V": 2.39, "PBE0-D3(BJ)": 2.45, "r²SCAN-D4": 2.5, "B2GP-PLYP-D3(BJ)": 2.47, "CCSD(T)": 2.56}, {"member": "MoCl2(PMe3) (L = PMe3, trimethylphosphine)", "note": "The methods disagree on the spin of MoCl2(PMe3)⁻: the quartet is lower in B2GP-PLYP-D3(BJ), by up to 0.13 eV. The relaxed MoCl2(PMe3)⁻ is taken as the sextet in every method.", "ωB97M-V": 0.87, "PBE0-D3(BJ)": 0.83, "r²SCAN-D4": 0.9, "B2GP-PLYP-D3(BJ)": 0.81, "CCSD(T)": 0.94}, {"member": "MoCl2(NCMe) (L = NCMe, acetonitrile)", "note": "MoCl2(NCMe) has 1 further Mo–C contact at a bonding distance (1.98 Å). MoCl2(NCMe)⁻ has 1 stretched or broken Mo–N bond (3.24 Å), 1 stretched or broken C–C bond (3.23 Å) and 1 new Mo–C contact at a bonding distance (2.10 Å). So this value isn't comparable with an intact ion's. That form came from a start with a ligand already split, which anions with most other ligands didn't have.", "ωB97M-V": 2.46, "PBE0-D3(BJ)": 2.16, "r²SCAN-D4": 2.2, "B2GP-PLYP-D3(BJ)": 2.25, "CCSD(T)": 2.39}], "agreement": {"margin": 0.05, "all methods": {"on_each_member's_sign": {"agree": 3, "disagree": 0}, "on_each_pair's_order": {"agree": 2, "disagree": 1}}, "PBE0-D3(BJ) against ωB97M-V": {"on_each_member's_sign": {"agree": 3, "disagree": 0}, "on_each_pair's_order": {"agree": 2, "disagree": 1}, "mean_difference": -0.0933, "mean_absolute_difference_as_percent_of_the_mean_size": 7.0, "mean_absolute_difference_in_changes_between_members_as_percent_of_their_mean_size": 22.6}, "r²SCAN-D4 against ωB97M-V": {"on_each_member's_sign": {"agree": 3, "disagree": 0}, "on_each_pair's_order": {"agree": 2, "disagree": 1}, "mean_difference": -0.04, "mean_absolute_difference_as_percent_of_the_mean_size": 7.0, "mean_absolute_difference_in_changes_between_members_as_percent_of_their_mean_size": 23.3}, "B2GP-PLYP-D3(BJ) against ωB97M-V": {"on_each_member's_sign": {"agree": 3, "disagree": 0}, "on_each_pair's_order": {"agree": 2, "disagree": 1}, "mean_difference": -0.0633, "mean_absolute_difference_as_percent_of_the_mean_size": 6.1, "mean_absolute_difference_in_changes_between_members_as_percent_of_their_mean_size": 18.2}, "CCSD(T) against ωB97M-V": {"on_each_member's_sign": {"agree": 3, "disagree": 0}, "on_each_pair's_order": {"agree": 2, "disagree": 1}, "mean_difference": 0.0567, "mean_absolute_difference_as_percent_of_the_mean_size": 5.4, "mean_absolute_difference_in_changes_between_members_as_percent_of_their_mean_size": 15.1}}}, {"quantity": "the peak of the total cross section for ionisation by electrons, in Å²", "methods_and_checks": ["The binary-encounter-Bethe (BEB) model, on PySCF's Hartree–Fock orbitals with its threshold moved to DFT's ionisation energy, or on G₀W₀'s levels from ωB97X-D3(BJ). Both have core potentials beyond Ne. On 1 measured peak cross section of a transition metal's compound, BEB on Hartree–Fock's levels is off by 0.30 Å² (2.0%), but that is too few to judge."], "members": [{"member": "MoCl2(CO) (L = CO, carbonyl)", "note": "The methods disagree on the spin of MoCl2(CO): the triplet is lower in B2GP-PLYP-D3(BJ), by up to 0.05 eV. The relaxed MoCl2(CO) is taken as the quintet in every method.", "BEB on Hartree–Fock's levels": 13.3, "BEB on G₀W₀'s levels": 15.4}, {"member": "MoCl2(PMe3) (L = PMe3, trimethylphosphine)", "BEB on Hartree–Fock's levels": 23.3, "BEB on G₀W₀'s levels": 27.2}, {"member": "MoCl2(NCMe) (L = NCMe, acetonitrile)", "note": "MoCl2(NCMe) has 1 further Mo–C contact at a bonding distance (1.98 Å).", "BEB on Hartree–Fock's levels": 16.1, "BEB on G₀W₀'s levels": 18.7}], "agreement": {"BEB on G₀W₀'s levels against BEB on Hartree–Fock's levels": {"on_each_member's_sign": {"agree": 3, "disagree": 0}, "on_each_pair's_order": {"agree": 3, "disagree": 0}, "mean_difference": 2.87, "mean_absolute_difference_as_percent_of_the_mean_size": 16.3, "mean_absolute_difference_in_changes_between_members_as_percent_of_their_mean_size": 18.0}}}, {"quantity": "the mean static electronic polarisability, in Å³", "methods_and_checks": ["ωB97M-V without its VV10 term, in PySCF, with all electrons in x2c-TZVPPall and diffuse functions. The polarisability is the electronic part alone, from the dipole in small static fields. The check that follows covers only the members that are marked as within it. On 16 measured polarisabilities (of hydrides, halides, three metallocenes and OsO4), ωB97M-V is off by a mean of 0.31 Å³ (3.6%), which passes the limit of 6% that was set beforehand, as do its trends."], "members": [{"member": "MoCl2(CO) (L = CO, carbonyl)", "note": "The methods disagree on the spin of MoCl2(CO): the triplet is lower in B2GP-PLYP-D3(BJ), by up to 0.05 eV. The relaxed MoCl2(CO) is taken as the quintet in every method.", "ωB97M-V": 12.9}, {"member": "MoCl2(PMe3) (L = PMe3, trimethylphosphine)", "ωB97M-V": 19.8}, {"member": "MoCl2(NCMe) (L = NCMe, acetonitrile)", "note": "MoCl2(NCMe) has 1 further Mo–C contact at a bonding distance (1.98 Å).", "ωB97M-V": 14.7}]}]}